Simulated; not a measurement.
{"property": "binding energies and charge levels of a defect pair", "host": "monoclinic HfO₂", "formula": "HfO2", "space_group": "P2_1/c", "defect": "Sr on a site of Hf next to an interstitial F", "symbol": "Sr_Hf–F_i", "method": "The defects' values and the gaps are calculated by DFT, and not measured. The main ones are the hybrid HSE06's, with PBE0's and r²SCAN's beside them where those were obtained. The program is the DFT code, a plane-wave PAW code, at 420 eV, with one mean-value k-point in each supercell. In every functional the cell is held at r²SCAN's lattice, and the host's sites and the distances between them are r²SCAN's. At each charge r²SCAN relaxed many starts in the small cell (sites, bonds made or broken, spins and random moves), and the best of those in the main cell. HSE06 then relaxed the best few at the charges that might be stable, with further starts where a carrier might settle on one atom. PBE0, whose gap is wider, relaxed HSE06's lowest states again. Charged cells have Kumagai and Oba's correction (Phys. Rev. B 89, 195205), by our own code, with the static permittivity. Band edges are the perfect crystal's in the same functional, a hybrid's from a coarse mesh plus r²SCAN's change to a fine one, and they aren't shifted to the measured gap. As a check of the size, r²SCAN's lowest structures were relaxed again in the large cell. There is no spin–orbit coupling, dispersion term or vibrational energy. Each run's spin is collinear and fixed. Open shells with no net spin were tried only on dangling bonds in a covalent crystal, or where some moments had turned over by themselves. Holes on separate anions were mostly tried only with parallel spins, so their net spin is undecided.", "known_error": "Against 60 measured levels of pairs, most of them in Si and none a deep one in an oxide, this method's HSE06 missed by 0.09 eV on average and by at most 0.42, so close levels or spins may be in the wrong order, and 14 of the 60 came out metastable or at or beyond a band's edge. Against 18 measured binding energies HSE06 missed by 0.21 eV on average and by at most 0.74, nearly always binding too strongly. Other functionals' values weren't checked against measurements. Levels in wide-gap oxides and nitrides are probably less sure, since they move with the share of exact exchange. The large cell moved about 95% of r²SCAN's levels and bindings by 0.09 eV or less, though it tends to move a layered host's further. Searching 61 defects again, with three times the random moves, found a lower state in HSE06 for 5 of them, by 0.2 to 0.5 eV, and at 7 of 183 stable charges.", "definitions": "The two parts are nearest neighbours of their kinds of site, and an interstitial lies beside its partner or on an atom beside it. A binding energy is the separate parts' energy less the pair's, so it's positive where they attract. At a fixed charge the parts share it in the cheapest way that their counted states allow, which may leave a hole (h⁺) or an electron (e⁻) to the crystal. At a given Fermi level each has its own stable charge, and electrons come and go at that level. A neutral defect is the lowest of its neutral state and its charged ones with their carriers given to the crystal, at the band's edge or self-trapped. Each charge has the lowest sites, shape and spin that were found for it, so a level may join states on unlike sites. Levels are thermodynamic. Stable charges, structures and unlabelled values are HSE06's. A level at or just beyond an edge is of a localised state, and may lie inside the real gap, above all where HSE06's is too narrow. Another functional's values are for the same charges, from its own valence band, and may lie outside its own gap. They're left out where no such state was obtained in it, or its lowest isn't counted. A state isn't counted if a carrier has over 30% of its weight spread on the far half of the atoms, so shallow, hydrogen-like levels are missing, and such a donor or acceptor shows as charged across the gap. Nor is one in which the host breaks down at an extreme charge, by joining its anions with more holes than the parts bring or by further atoms leaving their sites, though most that have a milder charge's shape do count, as do most pairs with v_O at +2. Such states weren't searched in full. A state's energy is its cell's less the perfect cell's, with its electrons exchanged at the valence band's top and no reservoir for its atoms. Its nearest atoms are in Å from its middle. An atom's moment is the spin in its share of the cell, which can be a neighbour's dangling bond's. A small v is a vacancy.", "notes_with_values_in_HSE06_unless_they_name_another_method": ["Some of these results are doubtful; see the notes after them."], "band_gap_eV": {"HSE06": 5.69, "PBE0": 6.45, "r2SCAN": 4.59}, "binding_energies": {"at_fixed_charge": [{"reaction": "Sr_Hf(0) + F_i(0) → Sr_Hf–F_i(0)", "binding_eV": {"HSE06": 1.8, "PBE0": 1.81, "r2SCAN": 1.85, "r2SCAN_in_the_large_cell": 1.86}}, {"reaction": "Sr_Hf(0) + F_i(-1) → Sr_Hf–F_i(-1)", "binding_eV": {"HSE06": 2.42, "PBE0": 2.42, "r2SCAN": 2.37, "r2SCAN_in_the_large_cell": 2.36}}, {"reaction": "Sr_Hf(-2) + F_i(-1) → Sr_Hf–F_i(-3)", "binding_eV": {"HSE06": 0.36, "PBE0": 0.36, "r2SCAN": 0.39, "r2SCAN_in_the_large_cell": 0.38}}], "by_fermi_level_in_HSE06": [{"fermi_level": "the host's own trapped hole's", "reaction": "Sr_Hf(+2) + F_i(+1) + 3 e⁻ → Sr_Hf–F_i(0)", "binding_eV": {"HSE06": 0.62}}, {"fermi_level": "mid-gap", "reaction": "Sr_Hf(-2) + F_i(-1) → Sr_Hf–F_i(-3)", "binding_eV": {"HSE06": 0.36}}, {"fermi_level": "the conduction band's bottom", "reaction": "Sr_Hf(-2) + F_i(-1) → Sr_Hf–F_i(-3)", "binding_eV": {"HSE06": 0.36}}], "between_neutral_defects_in_HSE06": {"binding_eV": {"HSE06": 1.8}, "with_their_carriers_in_the_crystal": []}}, "stable_charges_in_HSE06": [0, -1, -3], "charge_transition_levels": [{"transition": "(0/-1)", "above_valence_band_eV": {"HSE06": 0.66, "PBE0": 1.05, "r2SCAN": 0.1, "r2SCAN_in_the_large_cell": 0.12}, "below_conduction_band_in_HSE06_eV": 5.03}, {"transition": "(-1/-3)", "above_valence_band_eV": {"HSE06": 2.24, "PBE0": 2.62, "r2SCAN": 1.4, "r2SCAN_in_the_large_cell": 1.41}, "below_conduction_band_in_HSE06_eV": 3.45}], "levels_of_metastable_charges_between": [{"transition": "(-1/-2)", "above_valence_band_eV": {"HSE06": 2.6, "r2SCAN": 1.62}, "below_conduction_band_in_HSE06_eV": 3.09}, {"transition": "(-2/-3)", "above_valence_band_eV": {"HSE06": 1.88, "r2SCAN": 1.17}, "below_conduction_band_in_HSE06_eV": 3.8}], "parts_alone": {"Sr_Hf": {"stable_charges_in_HSE06": [2, 1, 0, -2], "charge_transition_levels": [{"transition": "(+2/+1)", "above_valence_band_eV": {"HSE06": 0.38, "PBE0": 0.76, "r2SCAN": -0.19, "r2SCAN_in_the_large_cell": -0.18}, "below_conduction_band_in_HSE06_eV": 5.3}, {"transition": "(+1/0)", "above_valence_band_eV": {"HSE06": 0.59, "PBE0": 0.97, "r2SCAN": -0.08, "r2SCAN_in_the_large_cell": -0.08}, "below_conduction_band_in_HSE06_eV": 5.1}, {"transition": "(0/-2)", "above_valence_band_eV": {"HSE06": 1.21, "PBE0": 1.59, "r2SCAN": 0.41, "r2SCAN_in_the_large_cell": 0.42}, "below_conduction_band_in_HSE06_eV": 4.48}], "levels_of_metastable_charges_between": [{"transition": "(0/-1)", "above_valence_band_eV": {"HSE06": 1.33, "PBE0": 1.72, "r2SCAN": 0.38, "r2SCAN_in_the_large_cell": 0.38}, "below_conduction_band_in_HSE06_eV": 4.36}, {"transition": "(-1/-2)", "above_valence_band_eV": {"HSE06": 1.08, "PBE0": 1.47, "r2SCAN": 0.44, "r2SCAN_in_the_large_cell": 0.46}, "below_conduction_band_in_HSE06_eV": 4.6}]}, "F_i": {"stable_charges_in_HSE06": [1, 0, -1], "charge_transition_levels": [{"transition": "(+1/0)", "above_valence_band_eV": {"HSE06": 0.52, "PBE0": 0.9, "r2SCAN": -0.06, "r2SCAN_in_the_large_cell": -0.06}, "below_conduction_band_in_HSE06_eV": 5.17}, {"transition": "(0/-1)", "above_valence_band_eV": {"HSE06": 1.28, "PBE0": 1.66, "r2SCAN": 0.61, "r2SCAN_in_the_large_cell": 0.62}, "below_conduction_band_in_HSE06_eV": 4.41}]}}, "states": [{"method": "HSE06", "charge": 0, "stable_for_fermi_levels_eV": [0.0, 0.66], "net_spin_μB": 1, "structure": "One O lies between the sites, with 1 O at 1.45 Å, 3 Hf at 2.13 to 2.69 Å and 1 Sr at 2.83 Å. One Sr lies on a 7-fold site of Hf, with 7 O at 2.31 to 2.83 Å and 1 F at 2.33 Å. One F lies 0.86 Å from a 3-fold site of O, with 2 Hf at 2.14 to 2.39 Å, 1 Sr at 2.33 Å and 5 O at 2.43 to 2.68 Å. Its largest moments, in μB, are 0.78 on O.", "energy_eV": {"HSE06": 11376.282}, "of_which_Kumagai_Oba_correction_eV": 0, "nearest_atoms": ["O 0.18 1.07 1.15", "Sr -1.22 -0.77 -0.48", "F 1.05 -0.30 -0.68", "O -0.16 0.81 2.54", "Hf 1.33 -0.65 1.67", "Hf 1.71 1.72 -0.95", "O -2.04 0.70 -2.06", "O -0.35 -1.67 1.53", "O -2.55 0.76 0.79", "O -0.12 -2.80 -1.09", "Hf -1.78 2.14 2.11", "O 2.84 0.61 0.68", "O -2.93 -2.12 0.61", "O -2.42 -2.05 -2.23", "O 2.36 -2.12 0.52", "O 0.93 1.06 -2.84", "O 3.26 0.55 -1.94", "O -0.57 3.66 1.44", "O 2.73 -2.00 -2.11", "O -0.11 2.63 -1.14", "Hf 3.89 -0.91 -0.50"], "next_state_found": {"method": "HSE06", "higher_by_eV": {"HSE06": 0.07}, "net_spin_μB": 1, "structure": "One O lies between the sites, with 1 O at 1.45 Å, 2 Hf at 2.17 to 2.20 Å and 1 Sr at 2.55 Å. One F lies 0.98 Å from a 3-fold site of O, with 2 Hf at 2.16 to 2.20 Å, 4 O at 2.25 to 2.61 Å and 1 Sr at 2.44 Å. One Sr lies on a 7-fold site of Hf, with 7 O at 2.28 to 2.55 Å and 1 F at 2.44 Å. Its largest moments, in μB, are 0.75 on O."}}, {"method": "HSE06", "charge": -1, "stable_for_fermi_levels_eV": [0.66, 2.24], "net_spin_μB": 0, "structure": "One O lies between the sites, with 1 O at 1.45 Å, 2 Hf at 2.16 to 2.19 Å and 1 Sr at 2.63 Å. One F lies 0.77 Å from a 3-fold site of O, with 2 Hf at 2.10 to 2.17 Å, 1 Sr at 2.35 Å and 4 O at 2.35 to 2.59 Å. One Sr lies on a 7-fold site of Hf, with 7 O at 2.27 to 2.63 Å and 1 F at 2.35 Å.", "energy_eV": {"HSE06": 11376.939}, "of_which_Kumagai_Oba_correction_eV": 0.105, "nearest_atoms": ["O 0.79 0.10 -1.26", "F 0.39 0.73 1.04", "Sr -1.18 -0.82 0.22", "O 0.99 1.16 -2.23", "Hf 1.74 1.76 -0.19", "Hf 2.13 -0.60 -2.81", "Hf 1.25 -0.52 2.59", "O -0.01 -2.62 -0.52", "O -2.03 0.72 -1.29", "O 0.00 0.93 3.35", "O -0.39 -1.61 2.34", "O 2.78 0.60 1.45", "O -2.48 0.75 1.56", "O -2.92 -2.13 1.37", "O -2.44 -2.06 -1.49", "O 3.27 0.57 -1.16", "O -0.05 2.75 -0.53", "O 0.41 -1.65 -3.14", "O 2.79 -2.00 -1.37", "Hf -0.95 2.16 -2.38"], "next_state_found": {"method": "HSE06", "higher_by_eV": {"HSE06": 0.08}, "net_spin_μB": 0, "structure": "One O lies between the sites, with 1 O at 1.45 Å, 3 Hf at 2.10 to 2.82 Å and 1 Sr at 2.76 Å. One Sr lies on a 7-fold site of Hf, with 1 F at 2.31 Å and 7 O at 2.31 to 2.76 Å. One F lies 0.76 Å from a 3-fold site of O, with 2 Hf at 2.16 to 2.22 Å, 1 Sr at 2.31 Å and 7 O at 2.32 to 2.81 Å."}}, {"method": "HSE06", "charge": -2, "stable_for_fermi_levels_eV": null, "net_spin_μB": 1, "structure": "One O lies between the sites, with 3 O at 2.06 to 2.60 Å, 2 Hf at 2.11 to 2.12 Å, 1 F at 2.41 Å and 1 Sr at 2.47 Å. One F lies 0.98 Å from a 3-fold site of O, with 2 Hf at 2.11 to 2.23 Å, 4 O at 2.30 to 2.53 Å and 1 Sr at 2.42 Å. One Sr lies on a 7-fold site of Hf, with 7 O at 2.29 to 2.50 Å and 1 F at 2.42 Å. Its largest moments, in μB, are 0.62 on O and 0.37 on O.", "energy_eV": {"HSE06": 11379.535}, "of_which_Kumagai_Oba_correction_eV": 0.395}, {"method": "HSE06", "charge": -3, "stable_for_fermi_levels_eV": [2.24, 5.69], "net_spin_μB": 0, "structure": "One Sr lies on a 7-fold site of Hf, with 7 O at 2.30 to 2.51 Å and 1 F at 2.48 Å. One F lies between the sites, with 3 Hf at 2.21 to 2.82 Å, 7 O at 2.36 to 2.75 Å and 1 Sr at 2.48 Å. Those two atoms are 2.48 Å apart. Of the host's other atoms, these have drawn together: O–Hf from 3.73 to 2.85 Å.", "energy_eV": {"HSE06": 11381.417}, "of_which_Kumagai_Oba_correction_eV": 0.868, "nearest_atoms": ["Sr -1.15 -0.16 0.42", "F 1.15 0.16 -0.42", "Hf 1.55 2.28 0.04", "Hf 1.99 0.16 -2.48", "O -0.17 -2.13 -0.24", "O -2.04 1.37 -1.10", "O 0.94 1.87 -2.02", "O 2.78 -1.40 -1.18", "O -0.43 -0.99 2.52", "O 0.29 1.53 1.35", "O 3.27 1.22 -0.95", "O -2.55 1.40 1.75", "O -2.51 -1.40 -1.28", "O -2.96 -1.47 1.57", "O 2.25 -1.42 1.46", "O 0.27 -0.91 -2.80", "Hf 3.80 -0.29 0.47", "O 2.80 1.22 1.68"], "next_state_found": {"method": "HSE06", "higher_by_eV": {"HSE06": 0.3}, "net_spin_μB": 0, "structure": "One O lies between the sites, with 3 Hf at 2.02 to 2.64 Å, 3 O at 2.41 to 2.45 Å, 1 F at 2.42 Å and 1 Sr at 2.48 Å. One F lies between the sites, with 2 Hf at 2.10 to 2.27 Å, 4 O at 2.28 to 2.56 Å and 1 Sr at 2.44 Å. One Sr lies on a 7-fold site of Hf, with 7 O at 2.28 to 2.58 Å and 1 F at 2.44 Å. A 3-fold site of O is empty, 1.46 Å from the O, 1.09 Å from the F and 1.82 Å from the Sr."}}, {"method": "HSE06", "charge": -5, "stable_for_fermi_levels_eV": null, "net_spin_μB": 0, "structure": "One Sr lies on a 7-fold site of Hf, with 7 O at 2.31 to 2.52 Å and 1 F at 2.50 Å. One F lies between the sites, with 2 Hf at 2.21 to 2.27 Å, 5 O at 2.35 to 2.51 Å and 1 Sr at 2.50 Å. Those two atoms are 2.50 Å apart. Of the host's other atoms, these have drawn together: O–Hf from 3.57 to 2.68 Å.", "energy_eV": {"HSE06": 11394.091}, "of_which_Kumagai_Oba_correction_eV": 2.144}], "search": {"charges_tried": [-5, -4, -3, -2, -1, 0, 1], "r2SCAN_relaxations_in_the_small_cell": 481, "r2SCAN_relaxations_in_the_main_cell": 44, "HSE06_relaxations": 37}, "host_crystal": {"lattice": "relaxed in r²SCAN", "primitive_cell_Å": ["5.1140 0.0000 -0.0063", "0.0000 5.1815 0.0000", "-0.8642 0.0000 5.2243"], "atoms_Å": ["Hf 0.8923 0.2168 1.5230", "Hf 3.3574 4.9648 3.6950", "Hf 3.7896 2.8075 1.0828", "Hf 0.4602 2.3740 4.1351", "O -0.1845 3.8465 2.7241", "O 4.4343 1.3350 2.4938", "O 4.0022 1.2557 5.1060", "O 0.2476 3.9258 0.1120", "O 1.6318 0.8613 3.4243", "O 2.6180 4.3202 1.7937", "O 2.1859 3.4521 4.4058", "O 2.0639 1.7294 0.8121"], "static_permittivity_in_r2SCAN_xx_yy_zz": [19.8, 18.3, 15.0], "supercells": {"small": {"atoms": 96, "nearest_image_Å": 10.6}, "main": {"atoms": 144, "nearest_image_Å": 12.4, "matrix": [[-1, 2, -1], [1, 2, 1], [2, -1, -1]], "k_point": [0.23, -0.23, -0.208]}, "large": {"atoms": 288, "nearest_image_Å": 15.9}}}, "notes_on_the_results": {"notes_with_values_in_HSE06_unless_they_name_another_method": ["Sr_Hf–F_i(0) is metastable: in r²SCAN the same atoms are 0.12 eV lower as another defect, which isn't counted and wasn't itself searched. There: One O lies between the sites, with 1 O at 1.40 Å and 3 Hf at 2.26 to 2.83 Å. One Sr lies on a 7-fold site of Hf, with 1 F at 2.29 Å and 7 O at 2.29 to 3.08 Å. One F lies 0.57 Å from a 3-fold site of O, with 2 Hf at 2.14 to 2.19 Å, 1 Sr at 2.29 Å and 4 O at 2.34 to 2.63 Å. Its largest moments, in μB, are 0.40 on O, 0.23 on O and 0.17 on O.", "Sr_Hf–F_i(0) has more of the host's atoms off their sites than at -3, so its further carriers may be held by the rearranged host as much as by the defect.", "Sr_Hf–F_i(-1) is metastable: in r²SCAN the same atoms are 0.17 eV lower as another defect, which isn't counted and wasn't itself searched. There: One Sr lies on a 7-fold site of Hf, with 7 O at 2.27 to 2.50 Å and 1 F at 2.32 Å. One F lies on a 3-fold site of O, with 2 Hf at 2.07 to 2.16 Å, 1 Sr at 2.32 Å and 4 O at 2.41 to 2.68 Å. One O lies 0.81 Å from a 3-fold site of O, with 1 O at 1.48 Å, 2 Hf at 2.17 to 2.26 Å and 1 Sr at 2.50 Å.", "Sr_Hf–F_i(-1) has more of the host's atoms off their sites than at -3, so its further carriers may be held by the rearranged host as much as by the defect.", "In r²SCAN, at some Fermi levels, the atoms of Sr_Hf–F_i are lower as another defect of charge +1, which isn't counted. There: One O lies between the sites, with 2 O at 1.46 to 1.48 Å, 2 Hf at 2.42 to 2.47 Å and 1 Sr at 2.70 Å. One Sr lies on a 7-fold site of Hf, with 7 O at 2.24 to 2.70 Å and 1 F at 2.30 Å. One F lies on a 3-fold site of O, with 2 Hf at 2.10 to 2.18 Å, 1 Sr at 2.30 Å and 3 O at 2.38 to 2.70 Å.", "Sr_Hf–F_i(+1) has a state in which atoms of the host have joined or left their sites to take the further holes, which isn't counted. It would lie under the less positive charges for a Fermi level below 0.50 eV.", "Sr_Hf(+2) has more bonds between the host's anions than at -2, so its further holes may be held by the rearranged host as much as by the defect.", "Sr_Hf(+1) has more bonds between the host's anions than at -2, so its further holes may be held by the rearranged host as much as by the defect.", "Sr_Hf(0) has more of the host's atoms off their sites than at -2, so its further carriers may be held by the rearranged host as much as by the defect.", "F_i(+1) is metastable: in r²SCAN the same atoms are 1.47 eV lower as another defect, which isn't counted and wasn't itself searched. There: One F lies on a 3-fold site of O, with 3 Hf at 2.15 to 2.26 Å and 5 O at 2.34 to 2.71 Å. One O lies 0.82 Å from a 3-fold site of O, with 1 O at 1.47 Å and 3 Hf at 2.15 to 2.41 Å. Those two atoms are 2.34 Å apart.", "F_i(+1) is metastable: in HSE06 the same atoms are 0.35 eV lower as another defect, which isn't counted and wasn't itself searched. There: One O lies between the sites, with 3 O at 2.05 to 2.28 Å, 3 Hf at 2.27 to 2.74 Å and 1 F at 2.35 Å. One F lies on a 3-fold site of O, with 3 Hf at 2.17 to 2.25 Å and 5 O at 2.35 to 2.66 Å. Those two atoms are 2.35 Å apart. Its largest moments, in μB, are 1.19 on O, 0.42 on O, 0.28 on O and 0.12 on O.", "F_i(0) has more of the host's atoms off their sites than at -1, so its further carriers may be held by the rearranged host as much as by the defect.", "In r²SCAN, at some Fermi levels, the atoms of F_i are lower as another defect of charge +2, which isn't counted. There: One O lies between the sites, with 1 O at 1.40 Å and 3 Hf at 2.16 to 2.76 Å. One F lies on a 3-fold site of O, with 3 Hf at 2.16 to 2.29 Å and 6 O at 2.48 to 2.76 Å. Those two atoms are 4.08 Å apart. Its largest moments, in μB, are 0.46 on O, 0.24 on O, 0.13 on O and 0.12 on O.", "In HSE06 the host traps a hole by itself, 0.10 eV from the band's edge, so a further one that a defect holds no more than 0.05 eV deeper isn't counted."]}, "run_times": ["search of many r²SCAN relaxations, four at a time, in the small cell, 11 runs (96 to 97 atoms): 2,365 to 5,561 s each on 16 vCPUs (AMD EPYC).", "r²SCAN relaxation, in the main cell, 45 runs: 79 to 622 s each on 8 vCPUs (AMD EPYC).", "HSE06 band edges, in the primitive cell (12 atoms): 17 s on 32 vCPUs (AMD EPYC).", "r²SCAN band edges, in the primitive cell, 2 runs (12 atoms): 8 to 42 s each on 32 vCPUs (AMD EPYC).", "HSE06 relaxation, in the main cell, 38 runs: 7 to 54 s each on one H100.", "r²SCAN relaxation, in the large cell: 94 s on 32 vCPUs (AMD EPYC).", "r²SCAN relaxation, in the large cell, 3 runs: 7 to 15 s each on one H100.", "PBE0 relaxation, in the main cell, 4 runs: 6 to 12 s each on one H100.", "PBE0 band edges, in the primitive cell (12 atoms): 15 s on 32 vCPUs (AMD EPYC)."]}